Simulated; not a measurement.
{"formula": "BiF5", "space_group": "I4/m", "property": "vacancy", "of": {"defect": "F vacancy", "site": ["F", "8h", 0.1019, 0.2955, 0], "charge": 0}, "method": {"name": "r²SCAN+rVV10 supercell, relaxed in a fixed cell", "program": "dft", "known_error": "In 25 pure metals the vacancy's energy was 0.3 eV from the measured one on average and up to 1.1 eV off, and five vacancies other than O's in compounds with a gap were 0.2 to 1.1 eV too low; no alloy or metallic compound was checked, and of magnetic compounds only two oxides, whose O vacancies were 0.3 and 0.9 eV too high."}, "notes": ["It is in a supercell of 66 atoms that repeats every 10.2 Å.", "In the compound the chemical potential of F is at most its element's, and wherever it is lower, the vacancy costs less by as much.", "Only the neutral defect was calculated, though in a crystal with a gap a charged one may cost less.", "An element's sites are numbered in the order in which the structure lists them.", "The values leave out spin–orbit coupling.", "The remaining notes are on the crystal's structure and ground state.", "The gap of a halide in r²SCAN+rVV10 is typically 25 to 35% too narrow, by our tests."], "caution": "The crystal's structure or ground state is in some doubt; see the notes after the results.", "values": {"formation_energy_with_its_atom_put_in_its_element_eV": 1.92, "the_same_with_no_atom_moved_eV": 2.2, "element_as": "F₂ molecules", "change_of_net_moment_muB": 1.0}, "structure": {"cell": {"a": 6.29, "c": 4.26}, "sites": [["Bi", "2a", 0, 0, 0], ["F", "2b", 0, 0, 0.5], ["F", "8h", 0.1019, 0.2955, 0]], "relaxed_in": "r²SCAN+rVV10", "starting_structure": "a measured one from the Crystallography Open Database"}, "ground_state": {"method": "r²SCAN+rVV10", "program": "dft", "energy_above_hull_meV_per_atom": 0, "magnetic_order": "none"}, "notes_on_the_results": {"notes": ["Of the sites that DFT relaxed, the cheapest is F2.", "Relaxing moves the nearest atom, Bi, by 0.12 Å outwards.", "The crystal's gap in r²SCAN+rVV10 is 2.74 eV, and the vacancy leaves 1.0 electrons in it, about 1.2 eV above the valence band, and 1.0 empty states in it, about 2.4 eV above the valence band.", "A learned potential (PET-OMat) gave DFT its first guess. It also pushed the atoms around this vacancy to look for other minima, and the lowest that it reached in that way led DFT to the form that counts. Such a search can miss a still lower one. A further site was relaxed only with that potential, which can't rule out F1.", "The remaining notes are on the crystal's structure and ground state.", "Its volume ends 8% smaller than in the measured structure from which it began. The calculation leaves out thermal and zero-point expansion.", "Learned potentials relaxed some other structures of this formula and put them higher, and DFT didn't calculate them, so one may still be lower."]}, "run_times": {"this_property": ["The learned potential PET-OMat, relaxations of a supercell with a vacancy (65 atoms, 2 defect positions): 1.8 min on 16 vCPUs (Intel Xeon).", "r²SCAN+rVV10 relaxation in a fixed cell, 5 runs (8 k-points): from 28 s (66 atoms, 5 steps) to 59 s (65 atoms, spin-polarised, 8 steps) on 16 vCPUs (AMD EPYC), summing to 4.0 min.", "r²SCAN+rVV10 single point, 6 runs (65 atoms, spin-polarised): from 26 s (8 k-points) to 70 s (3×3×3 k-mesh) on 16 vCPUs (AMD EPYC), summing to 3.5 min.", "r²SCAN+rVV10 single point, 2 runs (6 atoms): 7 s (88 k-points) and 13 s (297 k-points) on 4 vCPUs (AMD EPYC).", "Together these used 2.5 vCPU-hours.", "Its runs, timed or not, include those on the perfect crystal, but not any shared ones behind its element's energy."]}}